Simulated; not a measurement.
{"material": "amorphous Hf₅₄Si₂₇Zr₁₉ oxide", "nominal_atomic_percent": {"Hf": 18.0, "O": 66.67, "Si": 9.0, "Zr": 6.33}, "how_its_cells_were_made": "The learned potential PET-MAD-S 1.6 cooled 6 melts of about 100 atoms (starting temperature 4300 to 4400 K) at 94 to 290 K/ps, with its pressure corrected to DFT's, to 45% of their starting temperature, and then to 300 K in a few ps. VASP, in r²SCAN+rVV10 without spin, then relaxed each glass's atoms and volume at 0 K. Springs kept the hot anions from pairing. So fast a quench leaves more disorder than a real glass has, and the composition may really crystallise or unmix.", "cells": 6, "density": {"method": "The volume that VASP's r²SCAN+rVV10 gave after the learned potential's quench.", "known_error": "It was 4% from the measured density (root mean square) in 45 oxide glasses and dense films.", "g_per_cm3": 6.59}, "thermal_conductivity": {"method": "Calculated by the harmonic theory of Allen and Feldman, in r²SCAN+rVV10 without spin, by our plane-wave PAW DFT code. That relaxed each cell's atoms again at its volume, to 0.003 eV/Å, and found its force constants by perturbation theory, at 500 eV and Γ. They were interpolated to 4×4×4 wavevectors, with the long-ranged forces of the Born charges. A mode's diffusivity sums its couplings to the others by the heat flux, and we gave that sum's delta function a Gaussian's standard deviation of 1.2 meV, which is four spacings of the lower half of the modes. The modes have Bose–Einstein statistics, and the structure is frozen at every temperature. Anharmonicity, the long free paths of sound waves, any electrons' heat and a film's interfaces are left out.", "known_error": "It usually reads low, and it failed its check on films. For about 55 bulk oxide glasses at room temperature, it gave a median 0.8 of the measured value, and 0.65 to 1.1 for eight in ten. About a quarter of those were measured as diffusivities, which we multiplied by our own heat capacities. For 19 oxide and nitride films the median was 0.8 too, but that range was 0.5 to 1.6, and it predicted the changes between one laboratory's films no better than assuming none. In–Zn and In–Ga–Zn oxides read 0.45 to 0.75, and no oxide of Hf or Zr could be checked. Other temperatures are nearly unchecked, and the cold values can be much lower still, as Si₃N₄'s was at 100 K.", "numerical_tests": "In tests on three to fourteen oxide cells each, other k-points, a higher cutoff or HSE06 moved the value at 300 K by under 2%. Twice the atoms moved Al₂O₃'s by 2%, and SiO₂'s by −1 ± 8%. VASP's force constants, with our own sum, agreed within 3% in two cells.", "cautions": ["Some of these results are doubtful; see the notes after them."], "at_300_k_w_per_m_k": 0.713, "its_standard_error_over_the_cells": 0.01, "by_cell_at_300_k_w_per_m_k": {"1": 0.713, "2": 0.702, "3": 0.722, "4": 0.758, "5": 0.662, "6": 0.721}, "thermal_diffusivity_at_300_k_mm2_per_s": 0.311, "by_temperature_w_per_m_k": {"100 K": 0.357, "150 K": 0.488, "200 K": 0.587, "250 K": 0.659, "300 K": 0.713, "400 K": 0.782, "500 K": 0.823, "600 K": 0.848}, "notes_on_the_results": {"cautions": ["In cell 4, some interpolated modes away from Γ are imaginary, and are left out."]}}, "minimum_thermal_conductivity": {"method": "Cahill and Pohl's formula, for comparison, with the speeds of sound from Voigt's averages of VASP's r²SCAN+rVV10 elastic constants. For those a learned potential proposed how the ions follow a strain.", "known_error": "For about 75 oxides and nitrides, the value at 300 K was a median 1.0 times the measured one, and 0.7 to 1.6 for eight in ten. Such cells' Young's moduli average about a fifth under the measured ones, so the speeds are probably a tenth low.", "longitudinal_and_transverse_speeds_km_per_s": [4.67, 2.45], "at_300_k_w_per_m_k": 0.88, "at_high_temperature_w_per_m_k": 0.97}, "thermodynamics": {"method": "Our harmonic sums over the same r²SCAN+rVV10 modes of our DFT code, at constant volume.", "known_error": "They weren't checked against measurements. They leave out anharmonicity, expansion, the glass transition and the configurational entropy.", "heat_capacity_j_per_g_k": {"100 K": 0.141, "150 K": 0.213, "200 K": 0.27, "250 K": 0.314, "300 K": 0.348, "400 K": 0.393, "500 K": 0.421, "600 K": 0.439}, "vibrational_entropy_at_300_k_j_per_k_and_mole_of_atoms": 18.6, "zero_point_energy_mev_per_atom": 77.3}, "vibrations": {"method": "Our sums over the same harmonic r²SCAN+rVV10 modes and Allen–Feldman diffusivities of our DFT code, with the cells pooled. A participation ratio is 1 where all atoms share a mode's energy equally.", "known_error": "They weren't checked against measurements. In four cells of various glasses, VASP's wavenumbers agreed within about 5 cm⁻¹ (root mean square). So small a cell describes the lowest band poorly, and overstates a localised mode's participation ratio.", "columns": ["per cent of the modes", "their mean diffusivity in mm²/s", "per cent of the conductivity at 300 K", "their mean participation ratio at Γ", "per cent of the infrared intensity at Γ, by the Born charges of every cell"], "by_wavenumber_per_cm": {"0 to 100": [8.9, 0.549, 21.8, 0.22, 0.8], "100 to 200": [16.7, 0.349, 25.3, 0.31, 3.7], "200 to 300": [15.1, 0.274, 16.7, 0.37, 10.7], "300 to 400": [13.4, 0.261, 12.5, 0.36, 16.9], "400 to 500": [12.5, 0.245, 9.5, 0.32, 16.8], "500 to 600": [10.7, 0.243, 6.8, 0.3, 14.2], "600 to 700": [6.6, 0.299, 4.2, 0.23, 7.4], "700 to 800": [4.7, 0.195, 1.6, 0.15, 5.8], "800 to 900": [4.1, 0.118, 0.6, 0.09, 7.1], "900 to 1000": [3.7, 0.115, 0.4, 0.08, 7.1], "1000 to 1100": [2.9, 0.18, 0.4, 0.08, 8.1], "1100 to 1200": [0.6, 0.111, 0.0, 0.03, 1.6]}}, "dielectric_response": {"method": "Perturbation theory in r²SCAN+rVV10 by our DFT code, on a shifted 2×2×2 mesh, with the ions' part from the harmonic modes at Γ. One soft mode can dominate that part in a cell, so these are medians over every cell.", "known_error": "These weren't themselves checked against measurements. In 356 oxide cells both constants were a median 2% above those of a method in VASP, whose static constant erred by about 25% against measured oxides. That one was 1.6 to 1.8 times too high for five of nine films with much La or Zr, and only 0.4 to 0.6 of the four highest measured constants, those of Nb₂O₅, SrTa₂O₆, LaLuO₃ and a bismuth borate.", "electronic_dielectric_constant": 3.76, "static_dielectric_constant": 15.1, "mean_born_charges_e": {"Hf": 4.81, "O": -2.24, "Si": 3.55, "Zr": 4.9}}, "notes_on_the_results": {"remarks": ["1 of the 6 melts showed Bragg peaks at first, and ended amorphous only when cooled again, faster."]}, "run_times": ["r²SCAN+rVV10 relaxation, perturbation theory with a field and Allen–Feldman sums in our DFT code, 6 runs (99 to 102 atoms): 637 to 791 s each on 16 vCPUs (AMD EPYC)."]}